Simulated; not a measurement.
{"formula": "Ho3FeB7", "space_group": "Cmcm", "property": "surface energy and work function", "of": {"face": "(1 0 0)", "termination": "Ho3FeB7, with Ho3FeB7 at 1.70 Å beneath it as cut"}, "method": {"name": "r²SCAN on a slab", "program": "our DFT code", "known_error": "In our r²SCAN tests on four faces of Fe and Ni, work functions were 0.25 to 1.0 eV too low, and Fe's mean surface energy matched measurement; other magnets' are untested."}, "notes": ["The surface stress is rough: in our test on one face of a metal, it went from 0.8 to 1.9 N/m with the mesh and the thickness.", "The moments are sizes, for each element's outermost atoms, however deep those lie. Each is within a sphere whose radius is about 0.4 of its atom's shortest bond, so a change in that bond at the face changes the value by that alone.", "The cut breaks 38.8 Ho–B (2.59 to 2.70 Å), 13.9 Fe–B (2.25 Å), 13.9 Ho–Ho (3.39 to 3.40 Å) and 2.8 B–B (1.94 Å) bonds per nm², for the two new faces together.", "The slab is bare and stoichiometric. A learned potential (PET-OMat) chose its cut and starting positions, from which r²SCAN relaxed it. A reconstruction may have been missed, and no other thickness was tried.", "The remaining notes are on the crystal's structure and ground state.", "Ho is calculated as trivalent, with its 4f electrons held in the core, so their moment and levels are left out. Its PAW file is pslibrary's, regenerated with an added f projector that was set by agreement with VASP."], "caution": "Some of these results are doubtful; see the notes after them.", "structure": {"cell": {"a": 3.393, "b": 15.6, "c": 9.25}, "sites": [["Ho", "4c", 0, 0.2431, 0.25], ["Ho", "8f", 0, 0.1048, 0.5601], ["Fe", "4c", 0, 0.0541, 0.25], ["B", "4c", 0, 0.4591, 0.25], ["B", "8f", 0, 0.2726, 0.5328], ["B", "8f", 0, 0.3701, 0.6532], ["B", "8f", 0, 0.4784, 0.5991]], "relaxed_in": "r²SCAN", "starting_structure": "a calculated one from the Materials Project", "slab": {"atoms": 154, "thickness_A": 11.9, "surface_cell": {"a": 9.25, "b": 15.6, "gamma": 90.0}}}, "values": {"surface_energy_J_per_m2": 2.37, "work_function_eV": 3.82, "tensile_surface_stress_averaged_over_directions_N_per_m": 2.6, "outer_atoms_move_out_from_slab_middle_A": {"Ho": 0.18, "Fe": -0.07, "B": {"least": -0.24, "greatest": 0.34}}, "moment_within_spheres_of_topmost_atoms_μB": {"Fe": 2.15}, "their_moment_within_spheres_in_the_crystal_μB": {"Fe": 0.34}}, "ground_state": {"method": "r²SCAN", "program": "our DFT code", "energy_above_hull_meV_per_atom": 0, "magnetic_order_without_4f_moments": "ferromagnetic", "kind_of_order_is_decided_in_this_method": false}, "notes_on_the_results": {"notes": ["Relaxing forms new B–B bonds of 1.85 Å in place of severed ones.", "It moves B atoms by up to 1.2 Å, so the values are of a face that has rearranged, and may no longer end as it was cut.", "The slab was started in the crystal's magnetic order, and no other was tried, but the spins of some Fe atoms near a face turned over.", "The remaining notes are on the crystal's structure and ground state.", "The magnetic order is undecided, since the lowest states are too close to rank with confidence. DFT often gives a metal weak moments, outside its 4f shells, that the real one lacks, so this one's may not be real. In the real crystal, ordered 4f spins can induce such weak moments, and set their order."]}, "run_times": {"this_property": ["The learned potential PET-OMat, first guess at the structure, which DFT may not use (22 atoms): 8 s on 4 vCPUs (AMD EPYC).", "The learned potential PET-OMat, screening and relaxations of candidate slabs, 5 runs: from 14 s (at most 96 atoms) to 5.0 min (at most 96 atoms, 11 faces) on 16 vCPUs (AMD EPYC), summing to 11 min.", "Our DFT code, r²SCAN relaxation in a fixed cell, 3 runs (spin-polarised, cell with vacuum): from 3.1 min (44 atoms, 44 k-points, 7 steps) to 6.5 min (44 atoms, 55 k-points, 6 steps) on 16 vCPUs (AMD EPYC), summing to 15 min.", "Our DFT code, r²SCAN single point, 6 runs (spin-polarised): from 93 s (22 atoms, 864 k-points) to 14 min (154 atoms, 24 k-points, cell with vacuum) on 16 vCPUs (AMD EPYC), summing to 39 min.", "Together these used 17 vCPU-hours.", "These runs were for 3 cuts of its faces together."]}}